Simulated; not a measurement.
{"formula": "C18H12", "space_group": "C2/c", "property": "refractive index and optical absorption", "method": {"name": "r²SCAN+rVV10 by independent particles, moved to HSE06's gap, without excitons, local fields, phonons or spin–orbit coupling", "program": "dft", "known_error": "In our tests on three crystals of molecules or rare-gas atoms the refractive index was 6 to 9% too high, partly because their relaxed cells are denser than the measured ones."}, "notes": ["Local fields, which are strong in a molecule or a molecular ion, would lower the index most along its bonds, and can halve the birefringence.", "The onsets rest on HSE06's gap, which is too narrow in such crystals, and leave out excitons, which lower a real edge and so take back much of that error, or reverse it. In our two tests, that gap lay 0.3 and 0.4 eV above the measured edge of absorption.", "The remaining notes are on the crystal's structure and ground state.", "In a crystal of molecules, the gap in r²SCAN+rVV10 was typically 35 to 45% narrower than by G₀W₀ in our tests."], "values": {"refractive_index_at_long_wavelengths": 2.02, "electronic_permittivity": 4.08, "refractive_index_at_589_nm": 2.16, "refractive_index_at_589_nm_by_polarisation": {"nearly perpendicular to the ab plane": 1.72, "along b": 2.07, "at 9° from a": 2.6}, "birefringence_at_long_wavelengths": 0.692, "birefringence_at_589_nm": 0.88, "abbe_number": 8.5, "onset_of_direct_absorption_at_1_per_μm_eV": 3.21, "onset_above_band_gap_eV": 0.12, "onset_of_direct_absorption_at_10_per_μm_eV": 3.37, "direct_absorption_at_589_nm_per_μm": 0, "efficiency_of_an_ideal_solar_cell_0.5_μm_thick_by_direct_absorption_percent": 2.6}, "structure": {"cell": {"a": 22.443, "b": 6.071, "c": 8.125, "beta": 97.29}, "sites": [["C", "8f", 0.0502, 0.1893, 0.0891], ["C", "8f", 0.0769, 0.3573, 0.0118], ["C", "8f", 0.0846, 0.0078, 0.1518], ["C", "8f", 0.1386, 0.3494, 0.9941], ["C", "8f", 0.145, -0.0038, 0.136], ["C", "8f", 0.1661, 0.4772, 0.4144], ["C", "8f", 0.1738, 0.1656, 0.0569], ["C", "8f", 0.2258, 0.4822, 0.399], ["C", "8f", 0.237, 0.1611, 0.0391], ["H", "8f", 0.0026, 0.1945, 0.101], ["H", "8f", 0.0511, 0.4989, 0.9619], ["H", "8f", 0.0638, 0.1245, 0.7138], ["H", "8f", 0.1388, 0.3387, 0.3662], ["H", "8f", 0.17, 0.1464, 0.6858], ["H", "8f", 0.2451, 0.346, 0.3382]], "relaxed_in": "r²SCAN+rVV10", "starting_structure": "a measured one from the Crystallography Open Database"}, "ground_state": {"method": "r²SCAN+rVV10", "program": "dft", "energy_above_hull_meV_per_atom": 136, "magnetic_order": "none"}, "notes_on_the_results": {"notes": ["Every transition is moved up by 0.56 eV, which makes the least direct gap 3.18 eV, as in HSE06. The band gap in HSE06 is 3.10 eV, and without phonons nothing is absorbed between the two.", "The transition across r²SCAN+rVV10's least direct gap, at Γ, is weak: its Kane energy 2|p|²/m is 0.25 eV, as a mean over polarisations. The first transition at that point whose mean Kane energy is 1 eV or more lies 0.23 eV higher.", "Some polarisation reaches 1 per μm at 3.18 eV, and at 3.43 eV all of them do, a spread of 0.25 eV. The first polarisation lies along b and the last along c, 90° apart.", "Up to 10 eV, the mean ε₂, smoothed by 0.1 eV, has peaks of 10 at 4.1 eV, 2.6 at 5.2 eV, 3.9 at 6.1 eV and 1.6 at 7.2 eV.", "Sunlight (AM1.5G) offers 1.4 mA/cm² above the band gap of 3.10 eV, of which a film 500 nm thick on a mirror, with no reflection at its front, absorbs 1.0 by direct transitions. With only the radiative loss of a perfect absorber with that gap, a film's efficiency would be 2.6%."]}, "run_times": {"this_property": ["HSE06 single point with band energies (60 atoms, 25 k-points, bands at 5 k-points): 41 s on 32 vCPUs (Intel Xeon).", "r²SCAN+rVV10 single point with independent-particle optics (60 atoms, 36 k-points, 222 bands, k·p interpolation between the k-points): 17 s on 16 vCPUs (AMD EPYC).", "r²SCAN+rVV10 single point with independent-particle optics (60 atoms, 36 k-points, 1 k-point for the optics, 82 empty bands): 34 s on 16 vCPUs (Intel Xeon).", "Together these used 35 vCPU-minutes."]}}